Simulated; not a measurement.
{"formula": "RhPTe", "space_group": "P2_13", "property": "electric field gradients and quadrupole couplings", "method": {"name": "r²SCAN", "program": "dft", "known_error": "In our tests on 74 crystals, 83 quadrupole couplings of various elements lay typically 10% from the measured ones, and within 25% four times in five, though small ones can be far off."}, "notes": ["The gradients are for atoms at rest. Vzz is the tensor's principal value of largest size.", "Spin–orbit coupling is left out, which can move the gradients at and beside Te. In our tests it moved some heavy elements' by next to nothing, and Bi's in Bi₂Se₃ by over half."], "caution": "The crystal's structure or ground state is in some doubt; see the notes after the results.", "structure": {"cell": {"a": 6.065}, "sites": [["Rh", "4a", 0.0192, 0.0192, 0.0192], ["P", "4a", 0.6185, 0.6185, 0.6185], ["Te", "4a", 0.3796, 0.3796, 0.3796]], "relaxed_in": "r²SCAN", "starting_structure": "a calculated one from the Alexandria database"}, "values": {"sites": {"Rh": {"Vzz_1e21_V_per_m2": -4.23, "asymmetry": 0.0}, "P": {"Vzz_1e21_V_per_m2": 7.37, "asymmetry": 0.0, "Vzz_axis": "along ⟨111⟩ (towards a neighbouring Te)"}, "Te": {"Vzz_1e21_V_per_m2": 22.8, "asymmetry": 0.0}}}, "ground_state": {"method": "r²SCAN", "program": "dft", "energy_above_hull_meV_per_atom": 27, "magnetic_order": "none"}, "notes_on_the_results": {"notes": ["Among the atoms of P, Vzz lies along 4 different directions.", "By Löwdin's projections, P's p orbital along the axis of Vzz holds 1.00 electrons, and the two across it 1.27 each on average. These counts move charge from anions to cations, so they compare only between sites with like neighbours, and to about 0.03 electron. In our tests such counts followed large changes of a gradient, but not always those of about 10%.", "The remaining notes are on the crystal's structure and ground state.", "The crystal lies 27 meV per atom above another structure of this formula, one from Alexandria in space group Pbca.", "Without spin–orbit coupling, a narrow gap in r²SCAN of a compound of Sb, Te, Hg or Tl can be too wide as well as too narrow."]}, "run_times": {"this_property": ["r²SCAN single point with electric field gradients (12 atoms, 250 k-points): 13 s on 4 vCPUs (AMD EPYC).", "r²SCAN single point (12 atoms, 250 k-points): 19 s on 4 vCPUs (AMD EPYC).", "Together these used 2.1 vCPU-minutes."]}}